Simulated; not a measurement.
{"title": "A matched pair for the selective deposition of HfO₂: HfCl₄, with SiMe₂(tBu)(NMe₂) as the inhibitor, on W(110) and on SiO₂", "precursor": "HfCl₄ [hafnium tetrachloride]", "inhibitor": "SiMe₂(tBu)(NMe₂) [(tert-butyl)(dimethylamino)dimethylsilane]", "series": ["Selective deposition: HfCl₄ [hafnium tetrachloride], after each inhibitor, on two surfaces. The first is bare W(110), and the second is amorphous SiO₂ with 4.1 OH per nm²"], "method": "Plane-wave PAW DFT, on periodic slabs. Learned potentials quenched any glass and proposed the poses and paths, and r²SCAN+rVV10 refined the lowest, so it gives the structures, bond lengths and charges. The other functionals' energies are single points on those structures, with hybrids only where the slab has a gap. A lower pose or path may exist, and only a few sorts of first reaction were searched. On a layer those were up to three sorts at what is left of the surface, and one attack on the inhibitor.", "known_errors": "Such calculations failed our test of whether they predict a measured selectivity. A kinetic rule, which we fixed beforehand, turned their energies into a call of growth on one surface, on the other, or with no selectivity. It was right for 22 of 50 published cases (44%), where always saying “no selectivity” is right for 25. Of the 25 selective cases it got 6 and had 3 backwards, and it called 9 of the other 25 selective. Where all the functionals agreed it was right for 19 of 38. On 24 further cases it got 11, as does that same guess. This tests the slabs, the energies and that rule together, and says nothing of any one energy's accuracy. The simpler comparisons of rates that are given here weren't tested themselves, and neither they nor the methods' agreement should be read as a forecast of whether or where a film grows. Each surface is one small, ideal patch, which is taken to stay as it is. A rate is that of the most reactive site that was found, however scarce, so a face with few such sites can seem as reactive as one with many. Steps, grain boundaries, dirt, later reactions, the precursor's decomposition in the gas and the growth of nuclei are left out, so a ratio of first steps' rates isn't a film's selectivity. This method's transition states missed our check against measurements: r²SCAN+rVV10 put 18 of 19, mostly of small molecules on silicon and metals, lower against the gas than experiments do, and was off by 0.38 eV on average (76% of their mean size, or 3.7 decades in a rate at 250 °C), and rev-vdW-DF2 by 0.30 eV (59%). A second check judged r²SCAN+rVV10's mean errors by pass marks that we fixed beforehand. Its measurements are mostly of small molecules, and its desorptions mostly of weakly bound ones, near 200 K. The 55 free-energy barriers to desorption from metals were 22% off, mostly too high, which passes, but is no better than guessing one value for all (rev-vdW-DF2 was 30% off, mostly too low, and misses). Without Au and Ag r²SCAN+rVV10's error is 32%, which would miss. The 31 on bare oxides and graphite were 18% off, which passes (rev-vdW-DF2 was 29% off, and misses). The 20 prefactors of desorption were 1.5 decades off, mostly too high, which only just passes, but is no better than guessing one value for all. The 16 free-energy barriers to a first reaction on metals were 26% off, mostly too low, which misses (rev-vdW-DF2 was 26% off, mostly too low, and misses). The 14 free-energy barriers to a layer's decomposition on metals were 51% off, mostly too high, which misses, and is no better than guessing one value for all (rev-vdW-DF2 was 50% off, and misses). The worst was four times too high, in a perfect layer that left its fragments no free site, and 3 more layers gave no value. The 10 chances that a precursor reacts at a collision were 4.2 decades off, too high in 8, which misses, and is no better than guessing one value for all (rev-vdW-DF2 was 4.0 decades off, too high in 8, and misses). About half of those references are our estimates from the dose that saturates a face, whereas the calculation is for its best site. The 12 chances that H₂ or CH₄ reacts at a collision with a metal were 1.6 decades off, too high in 12, which passes (rev-vdW-DF2 was 1.0 decades off, too high in 10, and passes). The 43 full layers' densities were 27% off, which misses. On metals the outcome was right for 42 of 43 molecules that react on heating, and 18 of 27 that leave whole, which misses. Another 5 of its slowest cases hadn't ended. No rate was checked for a precursor of Mo, Ru or Hf, on a native oxide, or for any precursor on a layer. The SiO₂ slab isn't in its lowest form. The values here count from the slab as it was prepared, unless they say otherwise.", "definitions": "Energies are electronic ones, in eV, with no zero-point term. A binding energy, a top and a reaction energy count from the surface and the molecule apart, and are negative where they lie lower. A reaction's top is its highest saddle, or what stands in for one, and its products may lie higher still. Its barrier is that top above the whole molecule's bound state, as it's given. No barrier was searched between that state and the gas or a path's start, so the desorption barrier is taken as the binding's size. A reaction's values are those of the site where its path was followed, and its product may lie lower at another. A table of the fastest reaction's rates takes each method's own fastest at each temperature. But on a layer each reaction's way in from the gas was followed too, and gives the top where it's the harder step. A layer's loss counts from the intact layer, with any co-reactant apart. It's that of one of the better-held molecules, so a weaker one may go sooner, and the last ones later. A method that has no value for it is given r²SCAN+rVV10's in the fates. Those and the uptakes are a freshly dosed layer's, before any co-reactant. A star marks what is bound to the surface, and ·H a molecule or ligand that has taken up a hydrogen.", "rates": {"about": "Rates are by transition-state theory, from each named method's energies on r²SCAN+rVV10's structures, with a value for each temperature. The spread is the range of the methods' logarithms. rev-vdW-DF2 and optB88-vdW are close kin, so their agreement shows little. Gases are ideal, with their translation, rigid rotation, symmetry number and spin. Calculated vibrations are r²SCAN+rVV10's harmonic ones, of the whole molecule and of the surface's light atoms that it engages. A small imaginary one counts as real, and any under 50 cm⁻¹ is raised to that. Vibrations from the clean face are r²SCAN+rVV10's harmonic ones for the same sort of state without the inhibitor, so they leave out any entropy that crowding takes. Estimated vibrations come from a rule of ours, which turns a gas's rigid motions into soft vibrations and is fitted to calculated ones, so their prefactors are only typical ones. On 919 calculated states, most of them outside that fit, it misses the free energy's thermal part by 12% on average (about 13-fold in a rate at 280 °C), and by far more with bulky ligands, so it's shifted to match a like calculated state where there is one. Every site is taken to cover 0.2 nm², to match the calculated one, to ignore its neighbours and to trap each molecule that strikes it while it's empty. Desorption follows from that by detailed balance. “At once” marks a constant over kT/h, about 10¹³ s⁻¹, where this theory fails and no spread is given. A reaction's rate is how fast an unreacted site is converted for good, if that were its only reaction. A product can fall back until its by-product leaves, or until a further step uses it up, which is assumed to take a second. Only the time that a site spends unreacted is counted, so a rate can exceed that step's. A layer's group that leaves as a molecule counts as lost only once it's in the gas. An H atom that splits off an arriving molecule on a metal is assumed not to return. The rate includes the wait for a molecule, so it can't exceed the collisions, and methods that all reach that limit may still differ on the barrier. Tunnelling, other conformers and a weakly bound molecule's free gliding are left out, so the spread isn't the whole error. These are single steps on an ideal face, and not rates of growth.", "celsius": [150, 250, 350], "pressures_Pa": {"precursor": 10, "inhibitor": 100}}, "surfaces": {"W(110)": {"is": "bare W(110)", "work_function_eV": {"r²SCAN+rVV10": 4.99}}, "SiO₂": {"is": "amorphous SiO₂ with 4.1 OH per nm²", "note": "This is one patch of 1.5 nm² of one glass, whose sites differ from each other and from other patches'. It has strained small rings, and hollows about 5 Å deep.", "slab's_band_edges_from_the_vacuum_eV": {"r²SCAN+rVV10": {"highest_filled": -8.15, "lowest_empty": -1.93}, "HSE06-D3(BJ)": {"highest_filled": -9.09, "lowest_empty": -1.75}}}}, "precursor_on_the_clean_surfaces": {"W(110)": {"cell": "1.13 nm², 64 atoms before the gas, 3×3 k-points and 510 eV", "whole_molecule": {"held_by": "4 bonds between its Hf and the face's W and 3 bonds between its Cl and the face's W", "shortest_distances_Å": {"its Hf to the face's W": 2.76, "its Cl to the face's W": 2.51}, "its_most_stretched_bond": "Hf–Cl, by 10%", "bader_charge_of_the_bound_molecule_e": -0.65, "binding_energy_eV": {"r²SCAN+rVV10": -3.09, "rev-vdW-DF2": -2.74, "optB88-vdW": -2.7, "spread": "0.39 eV (13%)"}, "vibrations": "calculated", "desorption": {"log10_prefactor_per_second_at_250_C": 17.4, "log10_rate_constant_per_second": {"r²SCAN+rVV10": [-18.1, -11.3, -6.7], "rev-vdW-DF2": [-14.0, -8.0, -3.9], "optB88-vdW": [-13.5, -7.6, -3.6], "spread": [4.6, 3.7, 3.1]}}}, "fastest_reaction_by_r²SCAN+rVV10_at_250_C": {"equation": "HfCl₄ → HfCl₃* + Cl*", "doubts": ["Some of these results are doubtful; see the notes after them."], "sort": "scission of its Hf–Cl bond", "lengths_at_its_top_Å": {"Hf–Cl, parting": 3.27}, "bader_charge_of_the_gas's_atoms_at_its_end_e": -1.16, "reaction_energy_eV": {"rev-vdW-DF2": -2.66, "optB88-vdW": -2.48}, "vibrations": "calculated", "log10_prefactor_per_second_at_250_C": 12.2, "notes_on_the_results": {"doubts": ["By r²SCAN+rVV10 at 250 °C its product mostly falls back, so its rate rests on the assumed further step, and would be higher if that is quicker, as when its parts move apart on the metal or one of them desorbs."]}}}, "SiO₂": {"cell": "1.45 nm², 101 atoms before the gas, 1×1 k-points and 540 eV", "whole_molecule": {"held_by": "2 bonds between its Hf and the face's O and 2 hydrogen bonds between its Cl and the face's H", "shortest_distances_Å": {"its Hf to the face's O": 2.32, "its Cl to the face's H": 2.36}, "its_most_stretched_bond": "Hf–Cl, by 6%", "bader_charge_of_the_bound_molecule_e": -0.04, "binding_energy_eV": {"r²SCAN+rVV10": -1.32, "rev-vdW-DF2": -1.03, "optB88-vdW": -1.28, "HSE06-D3(BJ)": -1.36, "ωB97M-V": -1.44, "spread": "0.41 eV (31%)"}, "vibrations": "calculated", "desorption": {"log10_prefactor_per_second_at_250_C": 17.4, "log10_rate_constant_per_second": {"r²SCAN+rVV10": [3.0, 5.7, 7.6], "rev-vdW-DF2": [6.4, 8.5, 9.9], "optB88-vdW": [3.5, 6.2, 8.0], "HSE06-D3(BJ)": [2.5, 5.4, 7.3], "ωB97M-V": [1.6, 4.6, 6.7], "spread": [4.8, 3.9, 3.2]}}}, "fastest_reaction_by_r²SCAN+rVV10_at_250_C": {"equation": "O–H* + HfCl₄ → O–HfCl₃* + HCl", "sort": "exchange of its Cl with the face's O–H", "lengths_at_its_top_Å": {"O–H, parting": 1.39, "H–Cl, forming": 1.43, "Hf–O, forming": 2.1}, "reaction_energy_with_the_by_product_in_the_gas_eV": {"r²SCAN+rVV10": -0.56, "rev-vdW-DF2": -0.43, "optB88-vdW": -0.59, "HSE06-D3(BJ)": -0.66, "ωB97M-V": -0.67, "spread": "0.24 eV (43%)"}, "desorption_barrier_of_the_by_product_eV": {"r²SCAN+rVV10": 0.5, "rev-vdW-DF2": 0.4, "optB88-vdW": 0.49, "HSE06-D3(BJ)": 0.43, "ωB97M-V": 0.49, "spread": "0.10 eV (20%)"}, "vibrations": "calculated", "log10_prefactor_per_second_at_250_C": 12.5}}}, "inhibitor_on_the_clean_surfaces": {"W(110)": {"cell": "1.13 nm², 64 atoms before the gas, 3×3 k-points and 510 eV", "whole_molecule": {"held_by": "1 bond between its N and the face's W", "shortest_distances_Å": {"its N to the face's W": 2.48}, "its_most_stretched_bond": "Si–N, by 6%", "bader_charge_of_the_bound_molecule_e": -0.09, "binding_energy_eV": {"r²SCAN+rVV10": -1.25, "rev-vdW-DF2": -0.95, "optB88-vdW": -0.99, "spread": "0.30 eV (24%)"}, "vibrations": "calculated", "desorption": {"log10_prefactor_per_second_at_250_C": 20.0, "log10_rate_constant_per_second": {"r²SCAN+rVV10": [5.6, 8.3, 10.2], "rev-vdW-DF2": [9.1, 11.2, 12.6], "optB88-vdW": [8.7, 10.9, 12.3], "spread": [3.5, 2.9, 2.4]}}}, "fastest_reaction_by_r²SCAN+rVV10_at_250_C": {"equation": "SiMe₂(tBu)(NMe₂) → C₈H₂₀NSi* + H*, by C–H scission", "doubts": ["Some of these results are doubtful; see the notes after them."], "sort": "scission of one of its C–H bonds", "lengths_at_its_top_Å": {"C–H, parting": 1.37}, "bader_charge_of_the_gas's_atoms_at_its_end_e": -1.08, "reaction_energy_eV": {"r²SCAN+rVV10": -2.43, "rev-vdW-DF2": -1.98, "optB88-vdW": -1.9, "spread": "0.53 eV (22%)"}, "vibrations": "calculated", "log10_prefactor_per_second_at_250_C": 12.5, "notes_on_the_results": {"doubts": ["Its reaction energy is that of a lower form of the product, to which no way was calculated."]}}, "other_reactions": [{"equation": "SiMe₂(tBu)(NMe₂) → SiMe₂(tBu)* + NMe₂*", "no_result": "DFT followed it, but its top, its product or its rate was unsound, so its values are left out. As calculated it wasn't clearly faster than those that are given, though it might be."}]}, "SiO₂": {"cell": "1.45 nm², 101 atoms before the gas, 1×1 k-points and 540 eV", "whole_molecule": {"held_by": "1 hydrogen bond between its N and the face's H", "shortest_distances_Å": {"its N to the face's H": 1.64}, "its_most_stretched_bond": "Si–N, by 4%", "bader_charge_of_the_bound_molecule_e": 0.11, "binding_energy_eV": {"r²SCAN+rVV10": -1.06, "rev-vdW-DF2": -1.01, "optB88-vdW": -1.28, "HSE06-D3(BJ)": -1.14, "ωB97M-V": -1.05, "spread": "0.27 eV (25%)"}, "vibrations": "calculated", "desorption": {"log10_prefactor_per_second_at_250_C": 19.4, "log10_rate_constant_per_second": {"r²SCAN+rVV10": [7.9, 10.1, 11.6], "rev-vdW-DF2": [8.5, 10.6, 12.0], "optB88-vdW": [5.2, 7.9, 9.8], "HSE06-D3(BJ)": [6.9, 9.3, 10.9], "ωB97M-V": [8.0, 10.2, 11.7], "spread": [3.3, 2.7, 2.2]}}}, "fastest_reaction_by_r²SCAN+rVV10_at_250_C": {"equation": "O–H* + SiMe₂(tBu)(NMe₂) → O–SiMe₂(tBu)* + HNMe₂", "doubts": ["Some of these results are doubtful; see the notes after them."], "sort": "exchange of its NMe₂ with the face's O–H", "lengths_at_its_top_Å": {"O–H, parting": 1.69, "H–N, forming": 1.04, "Si–O, forming": 2.39}, "reaction_energy_with_the_by_product_in_the_gas_eV": {"r²SCAN+rVV10": -1.12, "rev-vdW-DF2": -1.01, "optB88-vdW": -1.21, "HSE06-D3(BJ)": -1.19, "ωB97M-V": -1.14, "spread": "0.20 eV (18%)"}, "desorption_barrier_of_the_by_product_eV": {"r²SCAN+rVV10": 0.4, "rev-vdW-DF2": 0.34, "optB88-vdW": 0.49, "HSE06-D3(BJ)": 0.4, "ωB97M-V": 0.41, "spread": "0.15 eV (37%)"}, "vibrations": "calculated", "log10_prefactor_per_second_at_250_C": 12.0, "notes_on_the_results": {"doubts": ["Another proposed path, which might be lower, came to nothing in DFT."]}}}}, "inhibitor_layers": {"W(110)": {"form": "a layer of SiC₈H₂₀N from SiMe₂(tBu)(NMe₂), held by C–W and N–W bonds (SiMe₂(tBu)(NMe₂) → SiC₈H₂₀N* + ½ H₂)", "doubts": ["Some of these results are doubtful; see the notes after them."], "molecules_in_the_cell": 3, "molecules_per_nm2": 2.0, "height_Å": 6.9, "bonds_to_the_face": {"C–W": {"for_each_molecule": 2.3, "mean_Å": 2.38}, "N–W": {"for_each_molecule": 0.7, "mean_Å": 2.4}}, "share_of_the_face_hidden_from_above": 0.94, "widest_opening_from_above_Å": 1.2, "widest_opening_with_one_missing_Å": 6.4, "energy_of_adding_the_first_eV": {"r²SCAN+rVV10": -1.59, "rev-vdW-DF2": -1.33, "optB88-vdW": -1.3, "spread": "0.29 eV (18%)"}, "loss_by_heat": {"equation": "C₈H₂₀NSi* → CH₂* + C₇H₁₈NSi*", "doubts": ["Only the scission of one of each molecule's Si–C bonds was searched. Its other bonds may part far sooner.", "Some of these results are doubtful; see the notes after them."], "reaction_energy_eV": {"r²SCAN+rVV10": -0.14, "rev-vdW-DF2": 0.06, "optB88-vdW": 0.27, "spread": "0.41 eV (293%)"}, "vibrations": "calculated and estimated", "log10_rate_of_crossing_its_top_per_molecule_per_second": {"r²SCAN+rVV10": [8.9, 9.7, 10.2], "rev-vdW-DF2": [8.1, 9.1, 9.7], "optB88-vdW": [6.2, 7.5, 8.4], "spread": [2.7, 2.2, 1.8]}, "notes_on_the_results": {"doubts": ["By r²SCAN+rVV10 at 250 °C its product mostly falls back, so its rate of crossing is an upper limit on its decomposing by this path.", "In C₈H₂₀NSi* → CH₂* + C₇H₁₈NSi* nothing was followed to the gas. Its products lie where the path ended, which may be far above their lowest places. So the molecule may decompose nearly as fast as it crosses that top."]}}, "notes_on_the_results": {"doubts": ["The program warned of the cell with 2 molecules (density in vacuum).", "The program warned of the cell with 3 molecules (density in vacuum).", "The program warned of the cell with 4 molecules (density in vacuum).", "The program warned of the layer with a hole (density in vacuum)."]}}, "SiO₂": {"form": "a layer of SiC₆H₁₅ from SiMe₂(tBu)(NMe₂), held by Si–O bonds, in place of some of the face's H (SiMe₂(tBu)(NMe₂) + H* → SiC₆H₁₅* + C₂H₇N)", "molecules_in_the_cell": 3, "molecules_per_nm2": 2.1, "height_Å": 4.3, "bonds_to_the_face": {"Si–O": {"for_each_molecule": 1.0, "mean_Å": 1.68}}, "share_of_the_face_hidden_from_above": 0.77, "widest_opening_from_above_Å": 5.0, "widest_opening_with_one_missing_Å": 5.1, "face's_protons_left_in_the_cell": {"O–H": 3}, "energy_of_adding_the_first_eV": {"r²SCAN+rVV10": -1.19, "rev-vdW-DF2": -1.12, "optB88-vdW": -1.3, "HSE06-D3(BJ)": -1.28, "ωB97M-V": -1.2, "spread": "0.18 eV (15%)"}, "loss_by_heat": {"equation": "C₆H₁₅OSi* + H* → C₆H₁₆OSi", "doubts": ["Some of these results are doubtful; see the notes after them."], "reaction_energy_with_the_by_product_in_the_gas_eV": {"r²SCAN+rVV10": 2.5, "rev-vdW-DF2": 2.22, "optB88-vdW": 2.57, "HSE06-D3(BJ)": 2.59, "ωB97M-V": 2.55, "spread": "0.37 eV (15%)"}, "vibrations": "calculated", "log10_rate_per_molecule_per_second": {"r²SCAN+rVV10": [-8.5, -3.1, 0.6], "rev-vdW-DF2": [-5.1, -0.4, 2.7], "optB88-vdW": [-9.4, -3.8, 0.0], "HSE06-D3(BJ)": [-9.6, -4.0, -0.2], "ωB97M-V": [-9.1, -3.5, 0.2], "spread": [4.5, 3.6, 2.9]}, "notes_on_the_results": {"doubts": ["The layer is crowded, in that its weakest molecule gains 0.4 eV less than a lone one in r²SCAN+rVV10. Any one molecule's loss can relieve that, so a fast loss may only thin the layer."]}}}}, "precursor_on_a_full_layer": {"W(110)": {"note": "These take the layer as given, though r²SCAN+rVV10 doesn't show it to stay at 150 or 250 or 350 °C.", "cell": "1.48 nm², with 174 atoms in the slab and its layer, 2×2 k-points and a cutoff of 510 eV", "doubts": ["Some of these results are doubtful; see the notes after them."], "whole_molecule": {"held_by": "no bond or hydrogen bond, going by distances", "shortest_distances_Å": {"its Cl to an inhibitor's H": 2.91}, "height_of_its_Hf_above_the_undisturbed_layer's_highest_heavy_atom_Å": 1.3, "bader_charge_of_the_bound_molecule_e": -0.03, "binding_energy_eV": {"r²SCAN+rVV10": -0.48, "rev-vdW-DF2": -0.45, "optB88-vdW": -0.65, "spread": "0.20 eV (42%)"}, "vibrations": "estimated", "desorption": {"log10_prefactor_per_second_at_250_C": 16.5, "log10_rate_constant_per_second": {"r²SCAN+rVV10": [12.1, 12.9, "at once"], "rev-vdW-DF2": [12.5, "at once", "at once"], "optB88-vdW": [10.0, 11.3, 12.1], "spread": [2.5, null, null]}}}, "other_reactions": [{"equation": "[C₈H₂₀NSi]* + HfCl₄ → Cl* + [C₈H₂₀NSi]HfCl₃*, where the inhibitor's group is in square brackets", "doubts": ["Some of these results are doubtful; see the notes after them."], "r²SCAN+rVV10": {"reaction_energy_eV": 0.37}, "notes_on_the_results": {"doubts": ["At 250 °C its product mostly falls back.", "Its saddle wasn't followed down to the reactants and the products."]}}], "notes_on_the_results": {"doubts": ["The whole precursor also has a lower state between the inhibitors. The rates don't wait in it, and so may be too high where it's cool."]}}, "SiO₂": {"note": "These take the layer as given, though r²SCAN+rVV10 doesn't show it to stay at 350 °C.", "cell": "1.45 nm², with 164 atoms in the slab and its layer, 1×1 k-points and a cutoff of 540 eV", "whole_molecule": {"held_by": "bonding of its Hf to the face's O", "shortest_distances_Å": {"its Hf to the face's O": 2.37}, "height_of_its_Hf_above_the_undisturbed_layer's_highest_heavy_atom_Å": -1.5, "bader_charge_of_the_bound_molecule_e": -0.04, "binding_energy_eV": {"r²SCAN+rVV10": -0.77, "rev-vdW-DF2": -0.52, "optB88-vdW": -0.86, "HSE06-D3(BJ)": -0.84, "ωB97M-V": -0.96, "spread": "0.44 eV (57%)"}, "vibrations": "estimated", "desorption": {"log10_prefactor_per_second_at_250_C": 17.7, "log10_rate_constant_per_second": {"r²SCAN+rVV10": [8.4, 10.2, 11.4], "rev-vdW-DF2": [11.4, 12.6, "at once"], "optB88-vdW": [7.3, 9.3, 10.6], "HSE06-D3(BJ)": [7.6, 9.6, 10.9], "ωB97M-V": [6.2, 8.4, 9.9], "spread": [5.2, 4.2, null]}}}, "fastest_reaction_by_r²SCAN+rVV10_at_250_C": {"equation": "O–H* + HfCl₄ → O–HfCl₃* + HCl", "sort": "exchange of its Cl with the face's O–H", "lengths_at_its_top_Å": {"O–H, parting": 1.43, "H–Cl, forming": 1.42, "Hf–O, forming": 2.11}, "reaction_energy_with_the_by_product_in_the_gas_eV": {"r²SCAN+rVV10": 0.08, "rev-vdW-DF2": 0.18, "optB88-vdW": -0.08, "HSE06-D3(BJ)": -0.03, "ωB97M-V": -0.09, "spread": "0.27 eV"}, "desorption_barrier_of_the_by_product_eV": {"r²SCAN+rVV10": 0.24, "rev-vdW-DF2": 0.13, "optB88-vdW": 0.2, "HSE06-D3(BJ)": 0.17, "ωB97M-V": 0.24, "spread": "0.11 eV (46%)"}, "vibrations": "calculated and from the clean face and estimated", "log10_prefactor_per_second_at_250_C": 13.1}, "other_reactions": [{"equation": "O–[C₆H₁₅Si]* + HfCl₄ → O–HfCl₃* + [C₆H₁₅Si]Cl, where the inhibitor's group is in square brackets", "r²SCAN+rVV10": {"reaction_energy_with_the_by_product_in_the_gas_eV": -0.09}}]}}, "precursor_on_a_layer_with_one_molecule_missing": {"W(110)": {"note": "These take the layer as given, though r²SCAN+rVV10 doesn't show it to stay at 150 or 250 or 350 °C.", "cell": "1.48 nm², with 144 atoms in the slab and its layer, 2×2 k-points and a cutoff of 510 eV", "not_searched": ["No further reaction was searched, since in the learned potential the precursor reacts freely with the face itself."], "whole_molecule": {"held_by": "bonding of its Hf to the face's W and bonding of its Cl to the face's W", "shortest_distances_Å": {"its Cl to the face's W": 2.65, "its Hf to the face's W": 2.54}, "height_of_its_Hf_above_the_undisturbed_layer's_highest_heavy_atom_Å": -3.6, "bader_charge_of_the_bound_molecule_e": -0.98, "binding_energy_eV": {"r²SCAN+rVV10": -3.41, "rev-vdW-DF2": -3.01, "optB88-vdW": -3.09, "spread": "0.40 eV (12%)"}, "vibrations": "estimated", "desorption": {"log10_prefactor_per_second_at_250_C": 18.3, "log10_rate_constant_per_second": {"r²SCAN+rVV10": [-21.6, -14.0, -8.8], "rev-vdW-DF2": [-16.8, -10.0, -5.5], "optB88-vdW": [-17.8, -10.9, -6.2], "spread": [4.8, 4.0, 3.3]}}}, "fastest_reaction_by_r²SCAN+rVV10_at_250_C": {"equation": "HfCl₄ → HfCl₃* + Cl*", "doubts": ["Some of these results are doubtful; see the notes after them."], "sort": "scission of its Hf–Cl bond", "lengths_at_its_top_Å": {"Hf–Cl, parting": 3.15}, "reaction_energy_eV": {"r²SCAN+rVV10": -3.08, "rev-vdW-DF2": -2.63, "optB88-vdW": -2.6, "spread": "0.48 eV (16%)"}, "vibrations": "from the clean face and estimated", "log10_prefactor_per_second_at_250_C": 13.1, "notes_on_the_results": {"doubts": ["By r²SCAN+rVV10 at 250 °C its product mostly falls back, so its rate rests on the assumed further step, and would be higher if that is quicker, as when its parts move apart on the metal or one of them desorbs."]}}, "other_reactions": [{"equation": "HfCl₄ → its products* (Hf–Cl parted)", "doubts": ["Some of these results are doubtful; see the notes after them."], "r²SCAN+rVV10": {"reaction_energy_eV": -2.95}, "notes_on_the_results": {"doubts": ["No barrier was found.", "At 250 °C its product mostly falls back.", "That nothing hinders its way from the gas is the learned potential's finding alone."]}}]}, "SiO₂": {"note": "These take the layer as given, though r²SCAN+rVV10 doesn't show it to stay at 350 °C.", "cell": "1.45 nm², with 143 atoms in the slab and its layer, 1×1 k-points and a cutoff of 540 eV", "whole_molecule": {"held_by": "bonding of its Hf to the face's O and hydrogen bonding of its Cl to the face's H", "shortest_distances_Å": {"its Cl to the face's H": 2.25, "its Hf to the face's O": 2.36}, "height_of_its_Hf_above_the_undisturbed_layer's_highest_heavy_atom_Å": -2.6, "bader_charge_of_the_bound_molecule_e": -0.03, "binding_energy_eV": {"r²SCAN+rVV10": -1.16, "rev-vdW-DF2": -0.85, "optB88-vdW": -1.19, "HSE06-D3(BJ)": -1.26, "ωB97M-V": -1.32, "spread": "0.47 eV (41%)"}, "vibrations": "estimated", "desorption": {"log10_prefactor_per_second_at_250_C": 18.0, "log10_rate_constant_per_second": {"r²SCAN+rVV10": [4.3, 6.9, 8.7], "rev-vdW-DF2": [8.0, 9.9, 11.2], "optB88-vdW": [4.0, 6.7, 8.5], "HSE06-D3(BJ)": [3.1, 6.0, 7.9], "ωB97M-V": [2.4, 5.4, 7.5], "spread": [5.6, 4.5, 3.7]}}}, "fastest_reaction_by_r²SCAN+rVV10_at_250_C": {"equation": "O–H* + HfCl₄ → O–HfCl₃* + HCl", "sort": "exchange of its Cl with the face's O–H", "lengths_at_its_top_Å": {"O–H, parting": 1.5, "H–Cl, forming": 1.37, "Hf–O, forming": 2.06}, "reaction_energy_with_the_by_product_in_the_gas_eV": {"r²SCAN+rVV10": -0.46, "rev-vdW-DF2": -0.3, "optB88-vdW": -0.55, "HSE06-D3(BJ)": -0.58, "ωB97M-V": -0.61, "spread": "0.31 eV (67%)"}, "desorption_barrier_of_the_by_product_eV": {"r²SCAN+rVV10": 0.29, "rev-vdW-DF2": 0.17, "optB88-vdW": 0.26, "HSE06-D3(BJ)": 0.24, "ωB97M-V": 0.31, "spread": "0.14 eV (48%)"}, "vibrations": "calculated and from the clean face and estimated", "log10_prefactor_per_second_at_250_C": 13.1}, "other_reactions": [{"equation": "O–[C₆H₁₅Si]* + HfCl₄ → O–HfCl₃* + [C₆H₁₅Si]Cl, where the inhibitor's group is in square brackets", "r²SCAN+rVV10": {"reaction_energy_with_the_by_product_in_the_gas_eV": 0.25}}]}}, "comparison": {"about": "These are calculated steps on ideal slabs, and no forecast of whether or where a film grows, even where the methods agree. A rule that we built on such steps called 22 of 50 published cases of selective deposition rightly (44%), where always saying “no selectivity” gets 25. What follows comes from the same states as the rates above. The precursor's uptake is how often an empty site gains it for at least a second. Where the bound molecule stays that long, every collision is assumed to count, less any that a calculated saddle before that state turns back. Otherwise it's the collisions times the chance of its likeliest reaction that leaves its central atom there. It has a range where a product can fall back or carry that atom off, or where the whole molecule, if it ignored its neighbours, would fill most sites but leaves within a second, as the further step that uses that state up takes a second or no time. Where r²SCAN+rVV10 has a by-product leave within that second, its calculated exit is the further step, and gives no range. By our own criterion the inhibitor stays where a lone molecule takes the layer's form within 100 s at 100 Pa, and then can't return to the gas within a second. A form that loses an H to a metal, or an acidic one to a bare metallic nitride's N or a metal's adsorbed O (whose hop to the metal is assumed), stays instead unless it's over 0.2 eV uphill in free energy, with that H adsorbed or gone as H₂ at 0.1 Pa, and always where we lack the H's energy. The layer is then taken to be complete, unless heat removes one of its molecules, or takes one over the top of a scission on a metal (other than a β hydrogen's), within a second, which may only thin it, and the precursor then has no rate. Nor has it where a form that wouldn't last crosses such a top, or loses one of two fragments other than H, sooner than it returns to the gas. Otherwise, where no form stays the surface is taken to be clean, though a few molecules may still break there, and where only another form does, whose layer wasn't calculated, the precursor has no rate. A layer is full by our own cut-off on what a further molecule gains, and a missing molecule's site is as it was before the inhibitor came. Further bonds, cross-links and reactions of a molecule's leftover ligands are left out, and only a few sorts of loss were searched. A form that has given off a by-product is assumed not to return, though on a hydroxylated oxide it might, by taking a neighbouring OH's proton.", "the_inhibitor's_fate": {"W(110)": {"note": "These leave out a possible way of decomposing, which wasn't searched.", "r²SCAN+rVV10": ["thins or decomposes", "thins or decomposes", "thins or decomposes"], "rev-vdW-DF2": ["thins or decomposes", "thins or decomposes", "thins or decomposes"], "optB88-vdW": ["thins or decomposes", "thins or decomposes", "thins or decomposes"]}, "SiO₂": {"r²SCAN+rVV10": ["stays", "stays", "thins or decomposes"], "rev-vdW-DF2": ["stays", "stays", "thins or decomposes"], "optB88-vdW": ["stays", "stays", "stays"], "HSE06-D3(BJ)": ["stays", "stays", "stays"], "ωB97M-V": ["stays", "stays", "thins or decomposes"]}}, "log10_of_the_precursor's_uptake_on_W(110)_over_that_on_SiO₂": {"without the inhibitor": {"r²SCAN+rVV10": [0.0, 0.0, 0.0], "rev-vdW-DF2": [0.1, 0.4, 1.0], "optB88-vdW": [0.0, 0.0, 0.1], "spread": [0.1, 0.4, 1.0]}}, "at_250_C": {"the inhibitor": "By r²SCAN+rVV10, on W(110) the inhibitor thins or decomposes, and on SiO₂ it stays. On W(110) heat breaks up a better-held molecule of the layer in very roughly 10^-10 s (C₈H₂₀NSi* → CH₂* + C₇H₁₈NSi*, -0.1 eV), though its fragments may rejoin. What that leaves can differ from the calculated gap. On SiO₂ one more molecule would still lower the free energy, by about 0.2 eV, so a real layer may be denser, and may block better. On SiO₂ no rate is given for the layer's loss by H₂O.", "without the inhibitor": "By r²SCAN+rVV10, on W(110) the precursor binds by 3.1 eV and stays, and is assumed to be taken up at every collision, which is an upper limit, as any barrier on its way in is left out. On SiO₂ the precursor is taken up by reacting (O–H* + HfCl₄ → O–HfCl₃* + HCl), at about 10^4 s⁻¹. Its calculated uptake is within tenfold on the two by all 3 methods. It's over 1 s⁻¹ on both by all 3 methods."}}}